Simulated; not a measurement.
{"film": "amorphous In–Ga–Zn oxide (In:Ga:Zn = 1:3:2)", "defect": "an oxygen vacancy", "series": "Oxygen vacancies in amorphous In–Ga–Zn oxide (In:Ga:Zn = 1:3:2), from site to site", "method": "Plane-wave PAW DFT in our DFT code, at the one k-point (¼, ¼, ¼) and at the film's own fixed lattice. r²SCAN found the structures, with the middle of a smooth cutoff at 330 eV in the searches and then at 540 eV. HSE06, DD-PBE0 and HISS are single points at those structures, at 510 eV. DD-PBE0 has 1/ε∞ = 0.294 of exact exchange, by the film's calculated ε∞, and HISS is a double range-separated hybrid. An even number of electrons was relaxed without spin, and then tested for a lower magnetic state in r²SCAN, but in the hybrids only at saddles with a narrow gap. \"HSE06, relaxed\" is no single point, but has each structure converged again in HSE06. At each charge DFT relaxed starting structures about the site, and for a full shell that stayed there a learned potential proposed more. The lowest form at the site was taken, which needn't be the lowest in the cell. Where hops were searched, it then settled, step by step, into any lower minimum that it reaches with its electrons kept, either over less than 0.2 eV or, if that minimum is no hop away, by a way no higher than its lowest hop. Values are for the settled form unless they say otherwise. A vacancy lies at that O site of the perfect film which is left over when all O are matched to those by the least movement, so it can move while trapped electrons stay on some of the same metals. An ionised one often settles at another site, and its main level then includes that move. Annealing, which wasn't done, would let an ionised one find lower sites and the glass close up further about it, and so raise its levels. A formation energy has the Fermi level at the conduction edge, counts O from ½O₂ and H from ½H₂ at rest, and has Kumagai and Oba's correction for a charge's images. A level (q/q′) is the Fermi level at which those charges tie. Levels are counted from the same method's conduction edge in the perfect cell, with its atoms at rest, so a negative one is in the gap and a positive one in the band. That edge is at Γ, from a 2×2×2 mesh. Electrons that spread over more than a quarter of the atoms are the band's, and give no value. Atoms' shares and charges, lengths and harmonic wavenumbers are r²SCAN's. A free energy adds the ideal gas and three modes for each atom that comes or goes, and no other change in the film's vibrations or edges. To see whether the glass itself had relaxed, each full shell's form was undone, with any missing O put back in the best of up to 25 holes. A form one hop away wasn't, and may include such a gain. It's the end of one of the lowest few hops, and others may end lower. In, Ga and Zn count as bonded to O within 2.65, 2.35 and 2.5 Å, and to H within 2.45, 2.2 and 2.25. A bond to O is broken or made if it passes that by 0.15 Å on both sides. Coordinates are in Å from the O, the vacant site, the H or the middle of two H.", "film's_making": "The film is modelled by 8 cubic, periodic and stoichiometric cells of 168 atoms, with no surface and no hydrogen of their own. A learned potential cooled each from a melt, at 10 K/ps from 1,900 to 700 K, at no pressure. r²SCAN relaxed the cells to zero pressure, though a cube keeps a shear stress of about 1 GPa, and aged them: it put a vacancy (neutral, and +2) or a proton at each O, or a hydride beside each metal atom, relaxed, undid that and relaxed again, and kept any form that was over 0.04 eV lower with no O–O or metal–metal bond. A wider search can still find lower ones. A sputtered or ALD film isn't made so, and its structure may differ.", "known_errors": "At 34 sites r²SCAN's search was repeated with twice the effort and another seed. Of their 60 forms, 49 kept their energy within 0.05 eV. Seven came out lower, by up to 0.4 eV (about 30% of r²SCAN's gap), and four higher, by up to 0.75. Forms in five compositions were relaxed again in cells eight times as large, in r²SCAN at the lower cutoff and with no new search. Some bare vacancies then gave their electrons to the band, and fell by 0.4 to 1.5 eV (30% of r²SCAN's gap or more), so the small cell can hold forms that a film wouldn't. They were all three neutral ones whose filled level lay within 0.3 eV of the conduction edge, three of 13 from there to 0.7, and seven of nine at +1 within 0.6, but none of 13 deeper forms. With electrons kept at the defect, 39 levels moved by 0.05 eV (root mean square; 4% of that gap), and 81 formation energies by 0.06, but 20 others, in which more than five atoms move over 0.5 Å, by 0.18 (15%). At the same structures, 16 r²SCAN levels differed in VASP by 0.04 eV, and 40 formation energies by 0.07 (root mean squares; 3 and 5% of the gap). From each method's conduction edge, 29 levels lay on average 0.57 eV higher in r²SCAN than in the RPA with G₀W₀'s edge, and 0.40 higher in HSE06 (19 and 14% of G₀W₀'s gap). DD-PBE0's and HISS's differed from the RPA's by 2 and 5% of it (root mean squares), though their gaps are 17% wider. Where the ionised vacancy barely stays at its site, how far it settles depends on the search. ", "lab_check": "We found no measured thermodynamic level or formation energy of this defect in an amorphous film, so those and their trends with composition are unchecked. In crystalline ZnO, each method makes the vacancy deep, with no stable +1 charge, as is observed. Its filled level's depth there was 32% (1.0 eV) less than its absorption peak's energy in HSE06, which misses our bar of 0.8 eV, and 9 to 11% less in DD-PBE0 and HISS. With no bar set, 53 neutral vacancies' filled levels in amorphous InGaZnO₄ were compared with the mean optical depths of states in two sorts of transistor, which were put down to vacancies only by comparison with DFT. On average HSE06's were 17 and 31% too shallow, DD-PBE0's 36 and 13% too deep, and HISS's within 15%. HSE06's gap of amorphous InGaZnO₄ is 21% under measured ones, and DD-PBE0's and HISS's are 8 to 9% over.", "cell": {"atoms": "In12 Ga36 Zn24 O96", "side_Å": 12.77, "film's_density_g/cm³": 5.48}, "site": "cell 6, site 122 (Ga2Zn2), an O that was chosen at random, apart from its cell's others", "that_O_in_the_perfect_film": {"its_metals_(and_how_many_O_each_has)": "Ga at 1.84 Å (4 O), Zn at 1.98 Å (4 O), Ga at 2.01 Å (5 O), Zn at 2.16 Å (5 O)", "Bader_charge_e": -1.31, "electron's_potential_energy_over_the_mean_at_O_eV": -0.49, "atoms_within_3.5_Å_xyz": "O 0.00 0.00 0.00; Ga 1.60 0.85 0.32; Zn -1.59 0.19 1.17; Ga -0.02 -1.98 -0.32; Zn -0.96 0.77 -1.78; O -0.65 -1.29 -2.08; O 0.27 -2.29 1.65; O 2.79 -0.53 0.58; O 1.72 2.20 -0.98; O -2.95 -0.31 -0.04; O -1.26 1.77 2.19; O -1.89 2.38 -0.97; O 1.80 2.15 1.66; O 1.56 -2.97 -0.59; O -1.54 -3.06 -0.18; O -2.01 -1.12 2.55; Zn -2.71 -1.20 -1.78"}, "cell's_gap_eV": {"r²SCAN": 1.71, "HSE06": 2.84, "DD-PBE0": 3.98, "HISS": 3.83, "HSE06, relaxed": 2.96}, "calculated_static_permittivity_in_the_correction": 11.3, "charges": [{"charge": "+2", "starting_structures": "30, of which 4 went to another place or bonding", "has_settled_at_another_O_site": {"its_metals_(and_how_many_O_each_has)": "Ga at 1.84 Å (5 O), Ga at 1.86 Å (5 O), Zn at 1.97 Å (5 O)", "Bader_charge_e": -1.31, "electron's_potential_energy_over_the_mean_at_O_eV": 0.94}, "from_the_chosen_site_Å": 8.05, "film's_change": {"furthest_move": "O by 2.98 Å", "move_over_0.5_Å": "3 O", "bonds_broken": "3 Ga–O and 3 Zn–O", "bonds_made": "4 Ga–O and 4 Zn–O"}, "atoms_within_3.5_Å_xyz": "Ga -1.09 -1.53 -0.75; Zn -1.37 1.48 -0.78; Ga 2.16 -0.08 0.27; O -1.00 -0.08 -2.09; O -2.31 -0.19 0.19; O 1.95 0.34 -1.52; O -0.39 0.13 2.58; O 1.96 1.44 1.26; O -0.52 2.63 0.54; O 0.49 -2.08 -1.75; O -0.93 -2.47 0.87; O 1.94 -1.84 0.83; Ga 0.84 -0.54 -2.75; Ga -2.13 -0.15 2.03; In 0.42 2.11 2.44; Ga 0.67 -2.92 1.69; O 0.15 2.67 -2.18", "formation_energy_eV": {"r²SCAN": 2.98, "HSE06": 3.28, "DD-PBE0": 4.29, "HISS": 4.32, "HSE06, relaxed": 3.33}, "of_which_the_images'_correction_in_r²SCAN_eV": 0.55, "formation_energy_at_the_chosen_site,_before_it_settles_eV": {"r²SCAN": 3.6, "HSE06": 3.8, "DD-PBE0": 4.77, "HISS": 4.71, "HSE06, relaxed": 3.92}}, {"charge": "+1", "starting_structures": "3, of which 1 gave electrons to the conduction band", "trapped_electrons": {"of_the_highest_filled_level": "Ga with 3 O has 27% (and gains 0.49 e), Zn with 4 O has 13% (and gains 0.16 e)", "closest_of_those_metals": "Ga–Zn at 2.69 Å, against 3.37 in the perfect film"}, "film's_change": {"furthest_move": "O by 0.82 Å", "move_over_0.5_Å": "4 O and 2 Zn", "bonds_broken": "2 Ga–O and 2 Zn–O", "bonds_made": "3 Zn–O"}, "trapped_electrons'_Kohn–Sham_level_eV": {"r²SCAN": -0.83, "HSE06": -1.51, "DD-PBE0": -2.55, "HISS": -2.19, "HSE06, relaxed": -1.5}, "formation_energy_eV": {"r²SCAN": 4.33, "HSE06": 4.42, "DD-PBE0": 4.96, "HISS": 5.05, "HSE06, relaxed": 4.48}, "of_which_the_images'_correction_in_r²SCAN_eV": 0.09}, {"charge": "0", "starting_structures": "34, of which 9 gave electrons to the conduction band", "trapped_electrons": {"of_the_highest_filled_level": "Ga with 3 O has 21% (and gains 0.70 e), Zn with 3 O has 17% (and gains 0.43 e)", "closest_of_those_metals": "Ga–Zn at 2.56 Å, against 3.37 in the perfect film"}, "film's_change": {"furthest_move": "Zn by 0.68 Å", "move_over_0.5_Å": "1 Zn", "bonds_broken": "2 Zn–O", "bonds_made": "1 Zn–O"}, "atoms_within_3.5_Å_xyz": "Zn -1.14 0.15 1.03; Ga 1.25 0.81 0.41; O -0.32 -1.09 -1.77; Zn -1.08 0.79 -1.83; Ga 0.01 -2.27 -0.36; O 0.36 -2.05 1.50; O 2.66 -0.52 0.51; O -2.82 -0.32 0.07; O 1.69 2.13 -0.93; O -1.42 1.73 2.30; O -2.00 2.38 -0.99; O 1.76 2.16 1.70; O -1.92 -1.06 2.50; Ga -1.78 2.87 0.87", "trapped_electrons'_Kohn–Sham_level_eV": {"r²SCAN": -1.06, "HSE06": -1.75, "DD-PBE0": -2.75, "HISS": -2.33, "HSE06, relaxed": -1.77}, "formation_energy_eV": {"r²SCAN": 3.86, "HSE06": 3.69, "DD-PBE0": 3.81, "HISS": 4.18, "HSE06, relaxed": 3.71}}], "level_(+2/0)_from_the_conduction_edge_eV": {"r²SCAN": 0.44, "HSE06": 0.21, "DD-PBE0": -0.24, "HISS": -0.07, "HSE06, relaxed": 0.19}, "stable_charge_at_the_conduction_edge,_before_any_hop": {"r²SCAN": "+2", "HSE06": "+2", "DD-PBE0": "0", "HISS": "0", "HSE06, relaxed": "+2"}, "those_methods_agree_on_it": false, "levels_with_every_charge_at_the_chosen_site_eV": {"(+2/0)": {"r²SCAN": 0.13, "HSE06": -0.06, "DD-PBE0": -0.48, "HISS": -0.27, "HSE06, relaxed": -0.11}, "(+2/+1)": {"r²SCAN": 0.73, "HSE06": 0.62, "DD-PBE0": 0.18, "HISS": 0.34, "HSE06, relaxed": 0.56}, "(+1/0)": {"r²SCAN": -0.46, "HSE06": -0.73, "DD-PBE0": -1.15, "HISS": -0.88, "HSE06, relaxed": -0.78}}, "correlation_energy_U_there,_the_second_electron's_level_less_the_first's_eV": {"r²SCAN": -1.19, "HSE06": -1.34, "DD-PBE0": -1.33, "HISS": -1.22, "HSE06, relaxed": -1.34}, "note_on_the_runs": "A run of rough relaxations has up to four, with the time of all and the steps of the longest.", "run_times": ["rough r²SCAN relaxations of a search, in our DFT code, 29 runs (167 to 168 atoms): 54 to 697 s each on 8 vCPUs (AMD EPYC, Intel Xeon).", "relaxations with a learned potential, and not DFT, 2 runs (167 atoms): 3 to 4 s each on one shared H100.", "r²SCAN relaxation and single point, in our DFT code, 5 runs (167 to 168 atoms): 173 to 1,428 s each on 8 vCPUs (AMD EPYC, Intel Xeon).", "single points in HSE06, DD-PBE0, HISS, with the search for lower states, in our DFT code, 4 runs (167 to 168 atoms): 39 to 57 s each on one H200.", "HSE06 relaxation and single point, in our DFT code, 4 runs (167 to 168 atoms): 24 to 32 s each on one H200.", "rough r²SCAN relaxations of a search, in our DFT code (167 atoms): 187 s on 4 vCPUs (AMD EPYC).", "single points in HSE06, DD-PBE0, HISS, with the search for lower states, in our DFT code (167 atoms): 160 s on one H100.", "HSE06 relaxation and single point, in our DFT code (167 atoms): 62 s on one H100.", "the molecule O₂ in each method, in our DFT code (2 atoms): 68 s on one H200.", "r²SCAN force constants by finite differences, in our DFT code (168 atoms): 238 s on 8 vCPUs (AMD EPYC).", "single points in r²SCAN, HSE06, DD-PBE0, HISS, with the search for lower states, in our DFT code (168 atoms): 119 s on one H200.", "single points in HSE06, with the search for lower states, in our DFT code (168 atoms): 43 s on one H200."]}